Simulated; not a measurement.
{"formula": "Cs2SrMgI6", "space_group": "Fm-3m", "property": "band gap", "method": {"name": "HSE06, without phonons or spin–orbit coupling, but for the values that name the coupling", "program": "dft"}, "notes": ["The change that spin–orbit coupling makes to the gap is from HSE06 made self-consistent with it."], "values": {"band_gap_eV": 4.01, "gap_type": "direct", "valence_top_at": "Γ", "conduction_bottom_at": "Γ", "least_direct_gap_eV": 4.01, "band_gap_with_spin_orbit_eV": 3.78, "least_direct_gap_with_spin_orbit_eV": 3.78}, "structure": {"cell": {"a": 12.134}, "sites": [["Cs", "8c", 0.25, 0.25, 0.25], ["Sr", "4a", 0, 0, 0], ["Mg", "4b", 0.5, 0.5, 0.5], ["I", "24e", 0.2619, 0, 0]], "relaxed_in": "r²SCAN+rVV10", "starting_structure": "a calculated one from the Alexandria database"}, "ground_state": {"method": "r²SCAN+rVV10", "program": "dft", "energy_above_hull_meV_per_atom": 40, "band_gap_eV": 3.7, "band_gap_with_spin_orbit_eV": 3.49, "magnetic_order": "none"}, "notes_on_the_results": {"on_the_method": {"known_error": "In our tests on ten ionic halides to which it gave 4 to 6 eV, HSE06 was 1.1 to 2.6 eV narrower than the measured band gap."}}, "run_times": {"this_property": ["HSE06 single point with band energies (10 atoms, 16 k-points, bands at 2 k-points): 14 s on 16 vCPUs (Intel Xeon).", "HSE06 single point (10 atoms, 2×2×2 k-mesh): 5 s on 16 vCPUs (Intel Xeon).", "HSE06+SOC single point (10 atoms, 2×2×2 k-mesh): 41 s on 16 vCPUs (Intel Xeon).", "Together these used 16 vCPU-minutes."]}}